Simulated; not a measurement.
{"formula": "NaPbRhF6", "space_group": "P4_2nm", "property": "effective masses", "method": {"name": "r²SCAN without spin–orbit coupling or phonons, as the bare bands' conductivity masses, averaged over each edge's carriers at 300 K", "program": "The DFT code and BoltzTraP2 26.3.1"}, "notes": ["A carrier's mass is the harmonic mean over directions.", "The distance to the next band is the least at one k-point, among the states within 0.1 eV of the edge.", "Spin–orbit coupling on its heavy atoms can change the masses markedly.", "Coordinates of k are in the reciprocal axes of the conventional cell.", "The remaining notes are on the crystal's structure and ground state.", "In our tests on compounds of Rh, Ir, Pd, Pt or Au with oxygen or a halogen, the gap in r²SCAN was typically 30 to 50% narrower than HSE06's, which may itself be too wide.", "With spin–orbit coupling a gap in r²SCAN is usually too narrow, so it needn't be nearer the real one than the gap without."], "caution": "Some of these results are doubtful; see the notes after them.", "values": {"electron_mass_mₑ": 5.1, "electron_masses_by_direction_mₑ": {"in the ab plane": 3.9, "along c": 14}, "electron_density_of_states_mass_mₑ": 9.9, "effective_density_of_conduction_states_at_300_K_per_cm3": 7.8e+20, "conduction_bottom_at": "near k = (0.34, 0.34, 0.5)", "distance_to_the_next_conduction_band_eV": 0.0, "hole_mass_mₑ": 8.8, "hole_masses_by_direction_mₑ": {"in the ab plane": 16, "along c": 4.6}, "hole_density_of_states_mass_mₑ": 14, "effective_density_of_valence_states_at_300_K_per_cm3": 1.3e+21, "valence_top_at": "Γ", "distance_to_the_next_valence_band_eV": 0.0}, "structure": {"cell": {"a": 5.181, "c": 10.435}, "sites": [["Na", "2a", 0, 0, 0], ["Pb", "2a", 0, 0, 0.3291], ["Rh", "2a", 0, 0, 0.6654], ["F", "4c", 0.1742, 0.1742, 0.8115], ["F", "4c", 0.1875, 0.1875, 0.527], ["F", "4c", 0.2284, 0.2284, 0.1607]], "relaxed_in": "r²SCAN", "starting_structure": "a calculated one from the Alexandria database"}, "ground_state": {"method": "r²SCAN", "program": "dft", "energy_above_hull_meV_per_atom": 42, "magnetic_order": "none"}, "notes_on_the_results": {"notes": ["With spin–orbit coupling the valence top is at a point near k = (0.21, 0, 0), so the holes' masses may differ from these."], "on_the_method": {"known_error": "We have no test on bands as narrow as its electrons' and holes', whose masses depend strongly on the functional, and whose real carriers often hop as small polarons."}}, "run_times": {"this_property": ["r²SCAN single point with band energies, 2 runs (18 atoms, 75 k-points): 14 s (bands at 2 k-points) and 30 s (bands at 30 k-points) on 4 vCPUs (Intel Xeon).", "r²SCAN single point with band energies, 4 runs (18 atoms, 75 k-points): from 29 s (bands at 170 k-points) to 54 s (bands at 320 k-points) on 16 vCPUs (Intel Xeon), summing to 2.6 min.", "BoltzTraP2, band interpolation and Boltzmann transport (18 atoms, 10 bands, 371 irreducible k-points): 6 s on 4 vCPUs (AMD EPYC).", "Together these used 44 vCPU-minutes."]}}